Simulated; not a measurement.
{"formula": "Ta2Nb5Pd2", "space_group": "P-1", "property": "relaxed structure and formation energy", "method": {"name": "r²SCAN", "program": "dft", "known_error": "On alloys and other crystals with few anions or none in our tests, it missed measured formation enthalpies by 0.05 eV per atom and volumes by 1.5% on average. Its competing phases and elements may have used any of our builds. Put on one zero, their energies agreed within 0.13 meV per atom in nine of ten, but about one magnetic run in fifty ended in another state."}, "notes": ["A learned potential took the relaxation's first steps, and DFT finished it. No distortion of lower symmetry was looked for, except any that an order of spins or orbitals brings, so the crystal may be unstable against one.", "The values with spin–orbit coupling rest on a further run, with no atom moved. All the others leave it out.", "The hull is built from a list of measured and predicted phases of these elements, in the same method. Most of those were relaxed by a learned potential and then loosely by DFT, which in a few left the potential's cell as it was.", "In our tests the cohesive energies of 22 transition metals missed by 0.4 eV per atom on average, and a compound carries its elements' errors in proportion.", "The states at the Fermi level are averaged over about 0.1 eV.", "A label such as Nb1 counts that element's sites, in the structure's order.", "The formation energy is relative to bcc Ta, bcc Nb and fcc Pd (ferromagnetic in r²SCAN, unlike the real metal; the moments lower that metal by about 10 meV per Pd atom).", "Our list of phases has no other structure of this formula, so none was compared."], "structure": {"cell": {"a": 2.798, "b": 7.189, "c": 7.937, "alpha": 99.65, "beta": 91.48, "gamma": 99.78}, "sites": [["Ta", "2i", 0.3207, 0.9917, 0.6663], ["Nb", "1a", 0, 0, 0], ["Nb", "2i", 0.127, 0.3369, 0.551], ["Nb", "2i", 0.4538, 0.3412, 0.207], ["Pd", "2i", 0.192, 0.679, 0.1233]], "relaxed_in": "r²SCAN", "before_relaxation": {"source": "a calculated one from the Alexandria database", "space_group": "P-1", "cell": {"a": 2.814, "b": 7.23, "c": 7.988, "alpha": 99.56, "beta": 91.53, "gamma": 99.72}, "sites": [["Ta", "2i", 0.3236, 0.992, 0.6664], ["Nb", "1a", 0, 0, 0], ["Nb", "2i", 0.1272, 0.3364, 0.5503], ["Nb", "2i", 0.4542, 0.3403, 0.2084], ["Pd", "2i", 0.193, 0.6781, 0.1228]]}}, "values": {"formation_energy_eV_per_atom": -0.137, "energy_above_hull_meV_per_atom": 46, "cohesive_energy_eV_per_atom": 6.39, "band_gap_eV": 0.0, "states_at_fermi_level_per_eV_per_atom": 0.91, "unenhanced_sommerfeld_coefficient_mJ_per_K2_per_mol_of_atoms": 2.15, "density_g_per_cm3": 11.14, "volume_Å3_per_atom": 17.21, "magnetic_order": "none", "formation_energy_with_spin_orbit_eV_per_atom": -0.137, "band_gap_with_spin_orbit_eV": 0.0, "states_at_fermi_level_with_spin_orbit_per_eV_per_atom": 0.91, "dimensions_of_bonding": 3, "is_polar": false, "nearest_neighbours_Å": {"Ta–Nb": 2.76, "Nb–Pd": 2.77, "Nb–Nb": 2.79}, "neighbours": {"Ta": "8 Nb at 2.76 to 3.32 Å, 2 Pd at 2.78 and 3.23 Å and 4 Ta (2 at 2.80, 1 at 2.86 and 1 at 3.18 Å)", "Nb1": "4 Pd (2 at 2.78 and 2 at 3.24 Å), 6 Nb (2 at 2.79, 2 at 2.80 and 2 at 3.33 Å) and 4 Ta (2 at 2.81 and 2 at 3.21 Å)", "Nb2": "4 Ta (2 at 2.76 to 2.91 and 2 at 3.31 to 3.32 Å), 2 Pd at 2.77 and 3.20 Å and 8 Nb at 2.80 to 3.41 Å", "Nb3": "8 Nb (5 at 2.79 to 2.91 and 3 at 3.28 to 3.41 Å), 4 Pd at 2.82 to 3.11 Å and 2 Ta at 2.90 and 3.25 Å", "Pd": "8 Nb at 2.77 to 3.24 Å, 2 Ta at 2.78 and 3.23 Å and 3 Pd (2 at 2.80 and 1 at 2.98 Å)"}, "lowest_mixture_of_other_formulas": [{"formula": "TaNbPd", "space_group": "P4/nmm", "share_of_atoms": 0.578, "formation_energy_eV_per_atom": -0.266, "structure_is_from": "Alexandria"}, {"formula": "Nb15Pd", "space_group": "Pm-3m", "share_of_atoms": 0.356, "formation_energy_eV_per_atom": -0.062, "structure_is_from": "our own calculations"}, {"formula": "Ta4Nb4Pd", "space_group": "I4/mmm", "share_of_atoms": 0.067, "formation_energy_eV_per_atom": -0.109, "structure_is_by_analogy": true}], "energy_above_that_mixture_meV_per_atom": 46}, "notes_on_the_results": {"notes": ["No lower state came from starting with parallel or opposed spins."]}, "run_times": {"relaxation_and_ground_state": ["The learned potential PET-MAD, first guess at the structure, which DFT may not use (9 atoms): 11 s on 4 vCPUs (AMD EPYC).", "r²SCAN single point, 2 runs (9 atoms): 22 s (72 k-points, spin-polarised) and 25 s (216 k-points, light settings) on 4 vCPUs (AMD EPYC).", "r²SCAN single point, 21 runs: from 9 s (9 atoms, 270 k-points, light settings) to 34 s (18 atoms, 135 k-points, spin-polarised, light settings) on 16 vCPUs (AMD EPYC), summing to 5.4 min.", "r²SCAN relaxation (9 atoms, 280 k-points, 6 steps): 27 s on 16 vCPUs (AMD EPYC).", "r²SCAN single point with band energies (9 atoms, 320 k-points, bands at 706 k-points): 21 s on 16 vCPUs (AMD EPYC).", "r²SCAN single point with density of states (9 atoms, 144 k-points, 1,152-point k-mesh for the density of states): 18 s on 16 vCPUs (AMD EPYC).", "r²SCAN+SOC single point with density of states (9 atoms, 144 k-points, 1,152-point k-mesh for the density of states): 65 s on 16 vCPUs (AMD EPYC).", "Together these used 2.1 vCPU-hours."]}}